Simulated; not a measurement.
{"formula": "Sc3Co", "space_group": "Immm", "property": "optical response and colour of a metal", "method": {"name": "r²SCAN", "program": "dft", "known_error": "In our tests on 21 metals, its reflectance near 633 nm missed the measured one by 4 percentage points in the median, but by 19 to 28 in copper, TiN and AuAl₂, and in an earlier test by 38 in VN."}, "notes": ["The spectrum is that of independent particles, without local fields or spin–orbit coupling. The free electrons' damping isn't calculated, but taken as 0.1 eV. The transitions between bands are smeared by 0.1 eV, and their lifetimes, which would smooth peaks and dips, are left out.", "A reflectance is a flat surface's at normal incidence, and the colour is that of its mirror reflection in daylight. They and ε are means over polarisations. The film is free-standing and has that mean ε, and the sunlight is AM1.5G. The sphere is far smaller than the wavelength, and a value for a range is a mean over photon energy.", "These are the figures of the magnetic order that is given, and can change much with that order. The plasma energy and colour can be far off if the moments are false.", "The lowest plasmon is taken as the first energy at which ε₁ rises through zero with an ε₂ under 2, or under 5 if that zero is sharp. The strongest peak of energy loss can lie far higher.", "The remaining notes are on the crystal's structure and ground state.", "r²SCAN puts the magnetic metals Cr, Fe and Co too low in energy beside many of their compounds, so one that has been made can seem unstable, most of all where that element is among its competing phases.", "r²SCAN can give a metal moments that are too large, or that the real one lacks, and can choose the wrong order."], "values": {"unscreened_plasma_energy_of_free_electrons_eV": 3.6, "least_unscreened_plasma_energy_over_polarisations_eV": 3.08, "polarisation_of_plasmon_and_onset": "along b", "lowest_plasmon_eV": 7.92, "interband_onset_eV": null, "reflectance_percent": {"450 nm": 50, "550 nm": 48, "633 nm": 50, "650 nm": 51}, "permittivity_at_633_nm": {"ε1": 2.1, "ε2": 18}, "interband_ε2": {"0.5 eV": 32, "0.75 eV": 24, "1 eV": 19, "1.25 eV": 18, "1.5 eV": 18, "2 eV": 17, "3 eV": 13, "5 eV": 5.9}, "colour_CIELAB": {"L*": 75, "a*": 2, "b*": -1, "C*": 2}, "sunlight_absorbed_by_an_opaque_piece_percent": 48, "daylight_through_a_10_nm_film_percent": 27, "width_of_hyperbolic_range_eV": 0.0, "absorption_of_a_small_sphere_in_water_um2_per_um3": {"400 to 700 nm": 16, "700 to 1350 nm": 6.3}, "mean_interband_ε2_from_800_to_2500_nm": 21}, "structure": {"cell": {"a": 3.301, "b": 4.866, "c": 9.939}, "sites": [["Sc", "2a", 0, 0, 0], ["Sc", "4j", 0.5, 0, 0.2988], ["Co", "2c", 0.5, 0.5, 0]], "relaxed_in": "r²SCAN", "starting_structure": "a calculated one from the Alexandria database"}, "ground_state": {"method": "r²SCAN", "program": "dft", "energy_above_hull_meV_per_atom": 35, "magnetic_order": "ferrimagnetic"}, "notes_on_the_results": {"notes": ["The free electrons' plasma energy is 3.60 eV (3.8 along a, 3.8 along b and 3.1 along c). The plasmon is given for light polarised along b, where the crystal conducts best. That polarisation's ε₁ first rises through zero at 0.95 eV, but with an ε₂ of 20 that is too damped to count as a plasmon. The lowest zero that is sharp, or has little loss, is the plasmon at 7.92 eV. By axis, the lowest plasmons are: none under 8 eV (a zero at 1.07 eV is too damped) along a, 7.92 eV (a zero at 0.95 eV is too damped) along b and none under 8 eV (a zero at 1.02 eV is too damped) along c.", "For light polarised along b, the ε₂ of the transitions between bands is already over 1 at 0.3 eV, the lowest energy that is looked at, so no onset is given. A clear window, in which it stays under 1 just above the plasmon, is looked for only where the plasmon lies under 5 eV.", "At 633 nm, depending on the polarisation, it reflects 52% along a, 47% along b and 51% along c, a contrast of 5 points.", "The absorption of a small sphere of it in water has no strong, clear peak between 0.5 and 5 eV, but rises to 90 μm² per μm³ by 5 eV. The sphere's plasmon needs ε₁ near −3.5 and a small ε₂.", "From 2.49 eV to 2.81 eV, ε₁ is negative for one polarisation and positive for another, and that is the widest of several such stretches. But to count as hyperbolic it has to be larger in size than ε₂ in both, and no such range is 0.05 eV wide. Within that stretch it comes nearest at 2.63 eV, where ε is 0.35 + 15i along a, 3.2 + 16i along b and −3.3 + 16i along c.", "The remaining notes are on the crystal's structure and ground state.", "Another structure of this formula, one built by analogy with a form of Y₃Co, in space group P2_12_12_1, lies 19 meV per atom below the crystal.", "Another structure of this formula, in space group Pnma, lies 16 meV per atom below the crystal."]}, "run_times": {"this_property": ["r²SCAN single point with independent-particle optics (4 atoms, 3,840 k-points, 71 bands, k·p interpolation between the k-points, spin-polarised): 93 s on 16 vCPUs (Intel Xeon)."]}}